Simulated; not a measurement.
{"formula": "ScBr3", "space_group": "C2/m", "property": "Bader charges", "method": {"name": "r²SCAN+rVV10, with Bader's analysis of the density", "program": "our DFT code", "known_error": "In our tests on over 100 crystals, our DFT code's and VASP's mean charges of an element differed by 0.01 e in the median, and by about 0.3 e at most, in perchlorates, where our DFT code's match a calculation with all the electrons."}, "notes": ["A Bader charge is not an oxidation state: in a salt it's usually smaller, and in an alloy it also counts how the atoms share the space.", "Our own script averages the atoms' charges, and gives any maximum of the density on a bond between two like atoms of a non-metal or metalloid to those atoms.", "The remaining notes are on the crystal's structure and ground state.", "The gap of a halide in r²SCAN+rVV10 is typically 25 to 35% too narrow, by our tests."], "values": {"mean_charges_e": {"Sc": 1.92, "Br": -0.64}, "mean_basin_volumes_Å3": {"Sc": 10.2, "Br": 36.6}}, "structure": {"cell": {"a": 6.662, "b": 11.524, "c": 6.663, "beta": 109.31}, "sites": [["Sc", "4g", 0, 0.1665, 0], ["Br", "4i", 0.2281, 0, 0.2448], ["Br", "8j", 0.2457, 0.1748, 0.7592]], "relaxed_in": "r²SCAN+rVV10", "starting_structure": "a calculated one from the Alexandria database"}, "ground_state": {"method": "r²SCAN+rVV10", "program": "our DFT code", "energy_above_hull_meV_per_atom": 0, "magnetic_order": "none"}, "run_times": {"this_property": ["Our DFT code, r²SCAN+rVV10 single point with Bader charges (8 atoms, 180 k-points): 33 s on 4 vCPUs (Intel Xeon)."]}}